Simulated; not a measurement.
{"formula": "Sc2Fe3Ga", "space_group": "R-3m", "property": "magnetocrystalline anisotropy and orbital moments", "method": {"name": "r²SCAN with spin–orbit coupling, in the projected form, by second variation, summed by tetrahedra, without the spins' canting", "program": "dft", "known_error": "On 20 ferromagnetic metals in our tests, given their measured structures and orders, it had the measured easy direction for 16 and the anisotropy constant within a factor of two for 10, but another order can reverse its sign. r²SCAN has no unique form for spins that can tilt. On 60 random magnets with small cells, in the DFT code but with smearing, older PAW data and coarser k-meshes, the spin–orbit part in its multicollinear form, which we trust less, differed from the projected form's by a median of 21%, and had the other sign for 6."}, "notes": ["The anisotropy is for 0 K, and includes the dipolar energy. We haven't tested the orbital moments against measurements.", "The remaining notes are on the crystal's structure and ground state.", "r²SCAN puts the magnetic metals Cr, Fe and Co too low in energy beside many of their compounds, so one that has been made can seem unstable, most of all where that element is among its competing phases.", "r²SCAN can give a metal moments that are too large, or that the real one lacks, and can choose the wrong order."], "caution": "The crystal's structure or ground state is in some doubt; see the notes after the results.", "structure": {"cell": {"a": 5.041, "c": 12.419}, "sites": [["Sc", "6c", 0, 0, 0.3773], ["Fe", "9d", 0.5, 0, 0.5], ["Ga", "3a", 0, 0, 0]], "relaxed_in": "r²SCAN", "starting_structure": "a calculated one from the Alexandria database"}, "values": {"anisotropy_constant_MJ_per_m3": 0.72, "anisotropy_energy_meV_per_magnetic_atom": 0.14, "easy_axis": "c", "direction_is_clear_of_the_k_point_error": true, "orbital_moments_μB": {"spins along c": {"Sc": -0.003, "Fe": 0.052}, "spins along a": {"Sc": -0.001, "Fe": 0.044}}}, "ground_state": {"method": "r²SCAN", "program": "dft", "energy_above_hull_meV_per_atom": 22, "magnetic_order": "antiferromagnetic"}, "notes_on_the_results": {"notes": ["In the calculated order, spins are parallel out to 4.37 Å, and opposed in all of the Fe–Fe pairs at 4.39 Å and in none at 5.04 Å. The real crystal's pattern can be another.", "Spin–orbit coupling is added to the collinear state by second variation. In r²SCAN the spin moments within atomic spheres are Sc ±0.25, Fe ±2.47 μB.", "The easy axis is c. Spins at right angles to it, along a, cost 0.136 meV per magnetic atom more, so K = 0.72 MJ/m³, to within about 0.01 from the k-points and how they are summed.", "In meV per magnetic atom, the energy along a less that along c is made of +0.218 from spin–orbit coupling in second variation with smearing, +0.001 from removing the smearing and −0.084 from the dipolar fields between the atoms (without a sample's shape). Half the change in each element's spin–orbit energy is Sc −0.001, Fe +0.208, Ga +0.009. That splits what two elements cause together equally between them, and would add up to the first part if second order were exact.", "Orbital moments are means over a site's atoms, projected on orthogonalised (Löwdin) atomic orbitals, in second variation, and positive where parallel to the atom's spin.", "The dipolar part is summed over the spin density of the run without spin–orbit coupling. It leaves out each atom's field on itself, taking an atom to be all the points that lie nearest to it. With touching spheres as the atoms, it would be −0.083 meV per magnetic atom, in place of −0.084.", "In its projected form, r²SCAN sees the spin density only along the direction that is being tested, so a tilt of the spins away from that direction has no exchange field. Symmetry lets the spins cant when they lie along some of these directions. The projected form leaves out the energy of that canting, which can exceed the whole anisotropy, and reverse its sign.", "The finest k-mesh has 2,048 points. The directions' energies are summed on it by tetrahedra, which have no smearing but converge more slowly with the k-mesh. The density, the spin and orbital moments and the elements' shares have a Gaussian smearing of 0.1 eV. The PAW data and the cutoff, of 561 eV, are the defaults of the DFT code.", "The remaining notes are on the crystal's structure and ground state.", "Another structure of this formula, one built by analogy with a form of Sc₂Fe₃Al, in space group P6_3/mmc, lies 7 meV per atom below the crystal."]}, "run_times": {"this_property": ["r²SCAN single point (12 atoms, 256 k-points, spin-polarised): 28 s on 4 vCPUs (Intel Xeon).", "NumPy and SciPy, dipolar sum over the spin density: 6 s on 4 vCPUs (Intel Xeon).", "r²SCAN single point with force-theorem magnetic anisotropy, continued from the converged state (12 atoms, 256 k-points, 2,048-point k-mesh for the non-self-consistent bands, spin-polarised): 8.1 min on 4 vCPUs (Intel Xeon).", "Together these used 35 vCPU-minutes."]}}